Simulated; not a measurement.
{"material": "β-Al₀.₇₅In₀.₂₅GaO₃/β-In₀.₂₅Ga₁.₇₅O₃ on β-Ga₂O₃(−201)", "family": "junctions of β-Ga₂O₃'s alloys", "design": {"substrate": "beta-Ga2O3", "face": "-201", "first": "beta-Al0.75In0.25GaO3", "second": "beta-In0.25Ga1.75O3"}, "junction": "β-Al₀.₇₅In₀.₂₅GaO₃/β-In₀.₂₅Ga₁.₇₅O₃ on β-Ga₂O₃(−201)", "structure": "β-gallia", "substrate": "β-Ga₂O₃", "face": "(−201)", "method": {"program": "dft", "version": "0.2.0 for most permittivities and relaxations of superlattices", "settings": "PAW at 520 eV. Each layer is relaxed in r²SCAN as a strained bulk crystal. Its band edges are those of a dielectric-dependent hybrid, which is PBE0 with its share of exact exchange set once to the inverse of the layer's electronic permittivity in r²SCAN. r²SCAN adds the shifts from a finer k-mesh and from spin–orbit coupling. The potentials at the atoms of an r²SCAN superlattice line up the two layers, whose middles are held while the interfaces relax, and the barriers are the mean of its two interfaces'."}, "check_against_measurements": {"summary": "The barrier for electrons was compared with 10 measured junctions of β-(Al,Ga)₂O₃ on β-Ga₂O₃ (Bhuiyan et al., 2020, 2021 and 2023; Wakabayashi et al., 2018), each a valence offset from photoemission plus measured gaps, with up to 52% Al, which was rounded to eighths. Its mean error was 0.07 eV in a value and 0.12 eV in a change between two junctions, but nine of the ten come from one laboratory and are uncertain by 0.15 to 0.2 eV, and four are on (100), which isn't offered here since its calculated value depends by up to 0.2 eV on where the alloy's cell is cut. The barrier for holes, on which the type of alignment rests, failed its check, and the face's effect, alloys with In or more Al, other substrates and the gaps are unchecked.", "properties": {"barrier for electrons": {"bar": "met", "least_change_taken_as_resolved": "0.2 eV"}}, "failed": {"barrier for holes": "an error in a change of 0.133 eV, against a bar of 0.06 and 0.125 for predicting no change"}}, "warnings": "An alloy is one small ordered cell, the interfaces are undoped, and the atoms don't vibrate. Whether a layer could be grown, or would relax its strain, separate or take another structure, is untested.", "definitions": "The barrier for electrons is the second layer's conduction edge less the first's, and that for holes is the first's valence edge less the second's. Of the four methods, the last is the result, and the only one that the check against measurements speaks of. The substrate only sets the lattice in the plane. Strain is positive under tension, against a lattice that in an alloy is interpolated linearly between calculated ones.", "barriers_from_the_first_layer_into_the_second_eV": {"r²SCAN": {"electrons": -0.513, "holes": 0.059}, "HSE06": {"electrons": -0.472, "holes": 0.055}, "dielectric-dependent hybrid": {"electrons": -0.56, "holes": -0.096}, "that hybrid with spin–orbit coupling": {"electrons": -0.56, "holes": -0.096}}, "calculated_alignment": "between straddling and staggered, as one barrier is under 0.1 eV", "layers": [{"material": "β-Al₀.₇₅In₀.₂₅GaO₃", "is_an_ordered_model_of_an_alloy": true, "strains_along_the_cell_vectors_in_the_plane_percent": [-0.35, 0.07], "principal_strains_in_the_plane_percent": [-0.35, 0.07], "strain_along_the_growth_percent": 0.08, "mean_bonds_A": {"In–O": 2.132, "Al–O": 1.95, "Ga–O in tetrahedra": 1.846}, "electronic_permittivity_r2scan": 3.5, "share_of_exact_exchange": 0.286, "orbitals_of_the_edges_r2scan": {"valence": {"O 2p": 0.982, "Ga 3d": 0.009}, "conduction": {"O 2s": 0.293, "O 2p": 0.071, "In 5s": 0.152, "Al 3s": 0.124, "Ga 4s": 0.344, "Ga 4p": 0.009}}, "gap_eV": {"r²SCAN": 3.323, "HSE06": 4.428, "dielectric-dependent hybrid": 5.526, "that hybrid with spin–orbit coupling": 5.527}, "structure_before_relaxing_A": {"symbols": ["O", "O", "O", "O", "O", "O", "O", "O", "O", "O", "O", "O", "In", "Al", "Al", "Al", "Ga", "Ga", "Ga", "Ga"], "cell": [[14.736743, 0.0, 0.0], [0.0, 3.039, 0.0], [3.422588, 0.0, 4.676211]], "positions": [[3.292158, 0.0, 1.014738], [10.66053, 1.5195, 1.014738], [13.05815, 0.0, 1.028766], [5.689778, 1.5195, 1.028766], [8.216411, 0.0, 1.239196], [15.584782, 1.5195, 1.239196], [9.942921, 0.0, 3.437015], [2.574549, 1.5195, 3.437015], [5.101181, 0.0, 3.647445], [12.469553, 1.5195, 3.647445], [14.867173, 0.0, 3.661473], [7.498801, 1.5195, 3.661473], [5.031028, 0.0, 0.028057], [12.3994, 1.5195, 0.028057], [13.128303, 0.0, 4.648154], [5.759931, 1.5195, 4.648154], [14.728133, 0.0, 1.800341], [7.359761, 1.5195, 1.800341], [3.431198, 0.0, 2.87587], [10.79957, 1.5195, 2.87587]]}, "structure_after_relaxing_A": {"symbols": ["O", "O", "O", "O", "O", "O", "O", "O", "O", "O", "O", "O", "In", "Al", "Al", "Al", "Ga", "Ga", "Ga", "Ga"], "cell": [[14.736743, 0.0, 0.0], [0.0, 3.039, 0.0], [3.466158, 0.0, 4.676155]], "positions": [[3.111278, 0.0, 1.039505], [10.739568, 1.5195, 0.947756], [13.016521, 0.0, 0.985783], [5.78249, 1.5195, 1.181574], [8.375839, 0.0, 1.210131], [15.530991, 1.5195, 1.225555], [10.169881, 0.0, 3.357777], [2.509757, 1.5195, 3.48436], [4.998786, 0.0, 3.752545], [12.622782, 1.5195, 3.706159], [14.904583, 0.0, 3.676283], [7.354487, 1.5195, 3.623778], [5.032727, 0.0, -0.010642], [12.382154, 1.5195, -0.012887], [13.26635, 0.0, 4.659876], [5.660214, 1.5195, 4.67245], [14.67696, 0.0, 1.803752], [7.489216, 1.5195, 1.767479], [3.36806, 0.0, 2.897434], [11.036377, 1.5195, 2.792878]]}}, {"material": "β-In₀.₂₅Ga₁.₇₅O₃", "is_an_ordered_model_of_an_alloy": true, "strains_along_the_cell_vectors_in_the_plane_percent": [-1.73, -1.52], "principal_strains_in_the_plane_percent": [-1.73, -1.52], "strain_along_the_growth_percent": 1.47, "mean_bonds_A": {"In–O": 2.131, "Ga–O": 1.998, "Ga–O in tetrahedra": 1.841}, "electronic_permittivity_r2scan": 3.8, "share_of_exact_exchange": 0.263, "orbitals_of_the_edges_r2scan": {"valence": {"O 2p": 0.982, "Ga 4p": 0.005, "Ga 3d": 0.007}, "conduction": {"O 2s": 0.312, "O 2p": 0.015, "In 5s": 0.106, "Ga 4s": 0.551, "Ga 4p": 0.015}}, "gap_eV": {"r²SCAN": 2.869, "HSE06": 4.012, "dielectric-dependent hybrid": 4.871, "that hybrid with spin–orbit coupling": 4.871}, "structure_before_relaxing_A": {"symbols": ["O", "O", "O", "O", "O", "O", "O", "O", "O", "O", "O", "O", "In", "Ga", "Ga", "Ga", "Ga", "Ga", "Ga", "Ga"], "cell": [[14.736743, 0.0, 0.0], [0.0, 3.039, 0.0], [3.49554, 0.0, 4.776452]], "positions": [[3.307989, 0.0, 1.03649], [10.67636, 1.5195, 1.03649], [13.0742, 0.0, 1.050819], [5.705828, 1.5195, 1.050819], [8.235743, 0.0, 1.26576], [15.604115, 1.5195, 1.26576], [9.99654, 0.0, 3.510692], [2.628169, 1.5195, 3.510692], [5.158084, 0.0, 3.725632], [12.526455, 1.5195, 3.725632], [14.924294, 0.0, 3.739962], [7.555923, 1.5195, 3.739962], [5.031466, 0.0, 0.028659], [12.399838, 1.5195, 0.028659], [13.200817, 0.0, 4.747793], [5.832445, 1.5195, 4.747793], [14.756219, 0.0, 1.838934], [7.387848, 1.5195, 1.838934], [3.476064, 0.0, 2.937518], [10.844436, 1.5195, 2.937518]]}, "structure_after_relaxing_A": {"symbols": ["O", "O", "O", "O", "O", "O", "O", "O", "O", "O", "O", "O", "In", "Ga", "Ga", "Ga", "Ga", "Ga", "Ga", "Ga"], "cell": [[14.736743, 0.0, 0.0], [0.0, 3.039, 0.0], [3.434852, 0.0, 4.799467]], "positions": [[3.158872, 0.0, 1.077768], [10.693523, 1.5195, 0.992275], [13.031119, 0.0, 1.060572], [5.746108, 1.5195, 1.242337], [8.277822, -0.0, 1.256624], [15.507452, 1.5195, 1.295759], [10.113248, -0.0, 3.423525], [2.555837, 1.5195, 3.535228], [5.003913, 0.0, 3.806864], [12.551411, 1.5195, 3.733213], [14.893311, -0.0, 3.752613], [7.410018, 1.5195, 3.72015], [5.070134, -0.0, 0.001222], [12.417858, 1.5195, -0.011127], [13.17319, 0.0, 4.773015], [5.647355, 1.5195, 4.807818], [14.676385, 0.0, 1.891449], [7.440433, 1.5195, 1.869412], [3.389092, -0.0, 2.931362], [10.958874, 1.5195, 2.834595]]}}], "superlattice": {"thicknesses_A": {"β-Al₀.₇₅In₀.₂₅GaO₃": 14.0, "β-In₀.₂₅Ga₁.₇₅O₃": 14.4}, "atoms_held": [1, 4, 7, 10, 13, 16, 19, 22, 25, 28, 31, 34, 37, 40, 43, 46, 49, 52, 55, 58, 61, 64, 67, 70, 73, 76, 79, 82, 85, 88, 91, 94, 97, 100, 103, 106, 109, 112, 115, 118], "structure_before_relaxing_A": {"symbols": ["O", "O", "O", "O", "O", "O", "O", "O", "O", "O", "O", "O", "O", "O", "O", "O", "O", "O", "O", "O", "O", "O", "O", "O", "O", "O", "O", "O", "O", "O", "O", "O", "O", "O", "O", "O", "In", "In", "In", "Al", "Al", "Al", "Al", "Al", "Al", "Al", "Al", "Al", "Ga", "Ga", "Ga", "Ga", "Ga", "Ga", "Ga", "Ga", "Ga", "Ga", "Ga", "Ga", "O", "O", "O", "O", "O", "O", "O", "O", "O", "O", "O", "O", "O", "O", "O", "O", "O", "O", "O", "O", "O", "O", "O", "O", "O", "O", "O", "O", "O", "O", "O", "O", "O", "O", "O", "O", "In", "In", "In", "Ga", "Ga", "Ga", "Ga", "Ga", "Ga", "Ga", "Ga", "Ga", "Ga", "Ga", "Ga", "Ga", "Ga", "Ga", "Ga", "Ga", "Ga", "Ga", "Ga", "Ga"], "cell": [[14.736743, 0.0, 0.0], [0.0, 3.039, 0.0], [5.966287, 0.0, 28.426866]], "positions": [[3.111277, 0.0, 1.039505], [6.577435, 0.0, 5.71566], [10.043593, 0.0, 10.391815], [10.739567, 1.5195, 0.947756], [14.205725, 1.5195, 5.623911], [2.93514, 1.5195, 10.300066], [13.01652, 0.0, 0.985783], [1.745935, 0.0, 5.661938], [5.212093, 0.0, 10.338093], [5.782489, 1.5195, 1.181574], [9.248647, 1.5195, 5.857729], [12.714805, 1.5195, 10.533884], [8.375838, 0.0, 1.210131], [11.841996, 0.0, 5.886286], [15.308154, 0.0, 10.562441], [0.794247, 1.5195, 1.225555], [4.260405, 1.5195, 5.90171], [7.726563, 1.5195, 10.577865], [10.16988, 0.0, 3.357777], [13.636038, 0.0, 8.033932], [17.102196, 0.0, 12.710087], [2.509756, 1.5195, 3.48436], [5.975914, 1.5195, 8.160515], [9.442072, 1.5195, 12.83667], [4.998785, 0.0, 3.752545], [8.464943, 0.0, 8.4287], [11.931101, 0.0, 13.104855], [12.622781, 1.5195, 3.706159], [16.088939, 1.5195, 8.382314], [4.818354, 1.5195, 13.058469], [14.904582, 0.0, 3.676283], [3.633997, 0.0, 8.352438], [7.100155, 0.0, 13.028593], [7.354486, 1.5195, 3.623778], [10.820644, 1.5195, 8.299933], [14.286802, 1.5195, 12.976088], [10.999013, 0.0, 28.416224], [8.498884, 0.0, 4.665513], [11.965042, 0.0, 9.341668], [18.34844, 1.5195, 28.413979], [1.111568, 1.5195, 4.663268], [4.577726, 1.5195, 9.339423], [13.266349, 0.0, 4.659876], [1.995764, 0.0, 9.336031], [5.461922, 0.0, 14.012186], [5.660213, 1.5195, 4.67245], [9.126371, 1.5195, 9.348605], [12.592529, 1.5195, 14.02476], [14.676959, 0.0, 1.803752], [3.406374, 0.0, 6.479907], [6.872532, 0.0, 11.156062], [7.489215, 1.5195, 1.767479], [10.955373, 1.5195, 6.443634], [14.421531, 1.5195, 11.119789], [3.368059, 0.0, 2.897434], [6.834217, 0.0, 7.573589], [10.300375, 0.0, 12.249744], [11.036376, 1.5195, 2.792878], [14.502534, 1.5195, 7.469033], [3.231949, 1.5195, 12.145188], [13.557346, 0.0, 15.106233], [16.992198, 0.0, 19.9057], [5.690307, 0.0, 24.705167], [6.355254, 1.5195, 15.02074], [9.790106, 1.5195, 19.820207], [13.224958, 1.5195, 24.619674], [8.69285, 0.0, 15.089037], [12.127702, 0.0, 19.888504], [15.562554, 0.0, 24.687971], [16.144582, 1.5195, 15.270802], [4.842691, 1.5195, 20.070269], [8.277543, 1.5195, 24.869736], [3.939553, 0.0, 15.285089], [7.374405, 0.0, 20.084556], [10.809257, 0.0, 24.884023], [11.169183, 1.5195, 15.324224], [14.604035, 1.5195, 20.123691], [18.038887, 1.5195, 24.923158], [5.774979, 0.0, 17.45199], [9.209831, 0.0, 22.251457], [12.644683, 0.0, 27.050924], [12.954311, 1.5195, 17.563693], [16.389163, 1.5195, 22.36316], [19.824015, 1.5195, 27.162627], [15.402387, 0.0, 17.835329], [18.837239, 0.0, 22.634796], [7.535348, 0.0, 27.434263], [8.213142, 1.5195, 17.761678], [11.647994, 1.5195, 22.561145], [15.082846, 1.5195, 27.360612], [10.555042, 0.0, 17.781078], [13.989894, 0.0, 22.580545], [17.424746, 0.0, 27.380012], [17.808492, 1.5195, 17.748615], [6.506601, 1.5195, 22.548082], [9.941453, 1.5195, 27.347549], [15.468608, 0.0, 14.029687], [4.166717, 0.0, 18.829154], [7.601569, 0.0, 23.628621], [8.079589, 1.5195, 14.017338], [11.514441, 1.5195, 18.816805], [14.949293, 1.5195, 23.616272], [8.834921, 0.0, 18.80148], [12.269773, 0.0, 23.600947], [15.704625, 0.0, 28.400414], [16.045829, 1.5195, 18.836283], [19.480681, 1.5195, 23.63575], [2.212503, 1.5195, 0.008351], [10.338116, 0.0, 15.919914], [13.772968, 0.0, 20.719381], [17.20782, 0.0, 25.518848], [17.838907, 1.5195, 15.897877], [6.537016, 1.5195, 20.697344], [9.971868, 1.5195, 25.496811], [13.787566, 0.0, 16.959827], [17.222418, 0.0, 21.759294], [5.920527, 0.0, 26.558761], [6.620605, 1.5195, 16.86306], [10.055457, 1.5195, 21.662527], [13.490309, 1.5195, 26.461994]]}, "structure_after_relaxing_A": {"symbols": ["O", "O", "O", "O", "O", "O", "O", "O", "O", "O", "O", "O", "O", "O", "O", "O", "O", "O", "O", "O", "O", "O", "O", "O", "O", "O", "O", "O", "O", "O", "O", "O", "O", "O", "O", "O", "In", "In", "In", "Al", "Al", "Al", "Al", "Al", "Al", "Al", "Al", "Al", "Ga", "Ga", "Ga", "Ga", "Ga", "Ga", "Ga", "Ga", "Ga", "Ga", "Ga", "Ga", "O", "O", "O", "O", "O", "O", "O", "O", "O", "O", "O", "O", "O", "O", "O", "O", "O", "O", "O", "O", "O", "O", "O", "O", "O", "O", "O", "O", "O", "O", "O", "O", "O", "O", "O", "O", "In", "In", "In", "Ga", "Ga", "Ga", "Ga", "Ga", "Ga", "Ga", "Ga", "Ga", "Ga", "Ga", "Ga", "Ga", "Ga", "Ga", "Ga", "Ga", "Ga", "Ga", "Ga", "Ga"], "cell": [[14.736743, 0.0, 0.0], [0.0, 3.039, 0.0], [5.966287, 0.0, 28.426866]], "positions": [[3.153888, 0.0, 1.043929], [6.577435, 0.0, 5.71566], [10.052341, 0.0, 10.387107], [10.780109, 1.5195, 0.93617], [14.205725, 1.5195, 5.623911], [2.933399, 1.5195, 10.30378], [13.028262, 0.0, 0.951718], [1.745935, 0.0, 5.661938], [5.213521, 0.0, 10.336158], [5.759577, 1.5195, 1.174506], [9.248647, 1.5195, 5.857729], [12.714558, 1.5195, 10.549829], [8.322625, -0.0, 1.226224], [11.841996, 0.0, 5.886286], [15.301113, -0.0, 10.56394], [0.759403, 1.5195, 1.251353], [4.260405, 1.5195, 5.90171], [7.730257, 1.5195, 10.586054], [10.16513, -0.0, 3.345111], [13.636038, 0.0, 8.033932], [17.074436, -0.0, 12.713851], [2.510996, 1.5195, 3.482479], [5.975914, 1.5195, 8.160515], [9.493462, 1.5195, 12.820075], [5.004558, 0.0, 3.756865], [8.464943, 0.0, 8.4287], [11.955438, 0.0, 13.133521], [12.62375, 1.5195, 3.701088], [16.088939, 1.5195, 8.382314], [4.778189, 1.5195, 13.083057], [14.901606, -0.0, 3.686056], [3.633997, 0.0, 8.352438], [7.044468, -0.0, 13.035459], [7.347013, 1.5195, 3.637063], [10.820644, 1.5195, 8.299933], [14.301952, 1.5195, 13.005903], [11.022013, 0.0, 28.382876], [8.498884, 0.0, 4.665513], [11.971914, 0.0, 9.344786], [18.381588, 1.5195, 28.376313], [1.111568, 1.5195, 4.663268], [4.578764, 1.5195, 9.343902], [13.266024, -0.0, 4.664887], [1.995764, 0.0, 9.336031], [5.410578, -0.0, 14.040092], [5.66139, 1.5195, 4.680654], [9.126371, 1.5195, 9.348605], [12.6057, 1.5195, 14.057748], [14.652707, -0.0, 1.821376], [3.406374, 0.0, 6.479907], [6.870081, -0.0, 11.161606], [7.450124, 1.5195, 1.78595], [10.955373, 1.5195, 6.443634], [14.424041, 1.5195, 11.146215], [3.37692, 0.0, 2.901545], [6.834217, 0.0, 7.573589], [10.34623, 0.0, 12.239852], [11.037241, 1.5195, 2.784335], [14.502534, 1.5195, 7.469033], [3.206859, 1.5195, 12.153894], [13.517, -0.0, 15.10206], [16.992198, 0.0, 19.9057], [5.681124, -0.0, 24.711355], [6.319255, 1.5195, 15.030962], [9.790106, 1.5195, 19.820207], [13.226883, 1.5195, 24.616198], [8.689709, -0.0, 15.117151], [12.127702, 0.0, 19.888504], [15.560286, -0.0, 24.690941], [16.168261, 1.5195, 15.277168], [4.842691, 1.5195, 20.070269], [8.277267, 1.5195, 24.853755], [3.994014, 0.0, 15.272341], [7.374405, 0.0, 20.084556], [10.816607, 0.0, 24.881573], [11.20843, 1.5195, 15.298648], [14.604035, 1.5195, 20.123691], [18.034234, 1.5195, 24.91432], [5.780278, 0.0, 17.464054], [9.209831, 0.0, 22.251457], [12.670591, 0.0, 27.046714], [12.953665, 1.5195, 17.566022], [16.389163, 1.5195, 22.36316], [19.775042, 1.5195, 27.179774], [15.396597, -0.0, 17.831759], [18.837239, 0.0, 22.634796], [7.510991, -0.0, 27.407362], [8.21173, 1.5195, 17.767159], [11.647994, 1.5195, 22.561145], [15.117456, 1.5195, 27.341223], [10.559663, 0.0, 17.769728], [13.989894, 0.0, 22.580545], [17.476565, 0.0, 27.372852], [17.816069, 1.5195, 17.735998], [6.506601, 1.5195, 22.548082], [9.926236, 1.5195, 27.316944], [15.444954, -0.0, 14.062256], [4.166717, 0.0, 18.829154], [7.594009, -0.0, 23.624781], [8.049568, 1.5195, 14.053564], [11.514441, 1.5195, 18.816805], [14.949019, 1.5195, 23.612388], [8.836147, 0.0, 18.796244], [12.269773, 0.0, 23.600947], [15.752763, 0.0, 28.373943], [16.04507, 1.5195, 18.828542], [19.480681, 1.5195, 23.63575], [2.201597, 1.5195, -0.02446], [10.36628, 0.0, 15.900725], [13.772968, 0.0, 20.719381], [17.209866, 0.0, 25.514433], [17.877417, 1.5195, 15.879763], [6.537016, 1.5195, 20.697344], [9.968996, 1.5195, 25.469355], [13.778746, -0.0, 16.956281], [17.222418, 0.0, 21.759294], [5.876067, -0.0, 26.569472], [6.619554, 1.5195, 16.870562], [10.055457, 1.5195, 21.662527], [13.513864, 1.5195, 26.453584]]}}, "run_times": ["r²SCAN relaxation of a strained layer in the DFT code, 2 runs (20 atoms): 43 to 77 s each on 16 vCPUs (AMD EPYC).", "r²SCAN bands and permittivity of a strained layer in the DFT code, 2 runs (20 atoms): 186 to 299 s each on 16 vCPUs (AMD EPYC).", "r²SCAN, HSE06, dielectric-dependent hybrid and spin–orbit levels of a strained layer in the DFT code, 2 runs (20 atoms): 43 to 80 s each on 16 vCPUs (AMD EPYC).", "r²SCAN relaxation of the superlattice (120 atoms): 240 s on 16 vCPUs (AMD EPYC)."]}